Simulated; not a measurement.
{"formula": "Ag2Ga8Al", "space_group": "C2/m", "property": "orbital make-up of the electronic states", "method": {"name": "r²SCAN, with Löwdin's projections of the states", "program": "our DFT code", "known_error": "In our tests on 61 crystals, our DFT code and VASP agreed within 0.05 eV on a centre and 1 point on a share nine times in ten, but another choice of orbitals often changes a share by 10 to 60% of itself, and typically moves a centre by 0.1 eV, or by 0.3 for an early metal's d and 0.7 for a metal's p."}, "notes": ["Our DFT code projects the states on free atoms' orbitals, made orthogonal by Löwdin's method, and our own script averages over energy, so counts and shares are approximate.", "A shell's centre is the mean energy of the middle 80% of its filled states, over all its element's atoms, and its marks are the means around their 10% and 90% points. Its count includes its share of the bonds, so a formally empty shell has one too.", "Energies are from the Fermi level, and states are counted down to −12 eV, or −17 for Ga 4s, Ga 4p and Al 3p. A shell may have gaps between its marks, so its centre is a mean and needn't be a level. Weight in a distant band can pull a mark far out, and the centre too.", "Densities of states are of both spins, and are converged to about 5%, except beside narrow peaks and in dips. Those at the Fermi level are averaged over about 0.1 eV, so beside a steep edge they take in its tail.", "The rest of the states lies in shells that aren't named, such as most elements' outer s, or in no orbital, as between the atoms. Most metals' empty p shells aren't projected on, so their neighbours' counts and shares take in part of that weight."], "values": {"filled_shells": {"Ag 4d": {"electrons_per_atom": 9.7, "centre_eV": -5.62, "lower_mark_eV": -6.7, "upper_mark_eV": -4.4}, "Ga 4s": {"electrons_per_atom": 1.1, "centre_eV": -5.97, "lower_mark_eV": -10.1, "upper_mark_eV": -1.5}, "Ga 4p": {"electrons_per_atom": 2.0, "centre_eV": -3.83, "lower_mark_eV": -8.8, "upper_mark_eV": -0.6}, "Al 3p": {"electrons_per_atom": 2.3, "centre_eV": -4.3, "lower_mark_eV": -8.4, "upper_mark_eV": -0.9}}, "states_at_the_fermi_level_per_eV_per_atom": 0.3, "mean_states_per_eV_per_atom_in_ranges_from_the_fermi_level": {"−1.5 to 0 eV": 0.35, "−0.3 to 0 eV": 0.31, "0 to 0.3 eV": 0.28, "0 to 1.5 eV": 0.31}, "shares_at_the_fermi_level_percent": {"Ga 4p": 64, "Ga 4s": 19, "Al 3p": 6, "Ag 4d": 3, "the rest": 7}, "states_at_the_fermi_level_per_eV_per_atom_of_its_element": {"Ag 4d": 0.057, "Ga 4s": 0.08, "Ga 4p": 0.27, "Al 3p": 0.19}}, "structure": {"cell": {"a": 11.034, "b": 8.287, "c": 4.66, "beta": 101.14}, "sites": [["Ag", "4i", 0.1293, 0, 0.5604], ["Ga", "4i", 0.2516, 0, 0.1255], ["Ga", "4i", 0.3751, 0, 0.6867], ["Ga", "8j", 0.0654, 0.2912, 0.7843], ["Al", "2a", 0, 0, 0]], "relaxed_in": "r²SCAN", "starting_structure": "a calculated one from the Alexandria database"}, "ground_state": {"method": "r²SCAN", "program": "our DFT code", "energy_above_hull_meV_per_atom": 103, "magnetic_order": "none"}, "notes_on_the_results": {"notes": ["Within 1.5 eV of the Fermi level the density of states, per eV and atom and averaged over about 0.1 eV, is highest (0.40) at −0.95 eV. Within 1.5 eV of the Fermi level it is lowest (0.27) at +0.20 eV."]}, "run_times": {"this_property": ["Our DFT code, r²SCAN single point with density of states (11 atoms, 288 k-points, 1,400-point k-mesh for the density of states): 52 s on 16 vCPUs (Intel Xeon)."]}}